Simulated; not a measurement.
{"formula": "La5YAg6", "space_group": "Cmmm", "property": "relaxed structure and formation energy", "method": {"name": "r²SCAN", "program": "dft", "known_error": "On alloys and other crystals with few anions or none in our tests, it missed measured formation enthalpies by 0.05 eV per atom and volumes by 1.5% on average. Its competing phases and elements may have used any of our builds. Put on one zero, their energies agreed within 0.13 meV per atom in nine of ten, but about one magnetic run in fifty ended in another state."}, "notes": ["A learned potential took the relaxation's first steps, and DFT finished it. No distortion of lower symmetry was looked for, except any that an order of spins or orbitals brings, so the crystal may be unstable against one.", "The hull is built from a list of measured and predicted phases of these elements, in the same method. Most of those were relaxed by a learned potential and then loosely by DFT, which in a few left the potential's cell as it was.", "In our tests the cohesive energies of 22 transition metals missed by 0.4 eV per atom on average, and a compound carries its elements' errors in proportion.", "The states at the Fermi level are averaged over about 0.1 eV.", "A label such as La1 counts that element's sites, in the structure's order.", "The formation energy is relative to double hcp La, hcp Y (ferromagnetic in r²SCAN, unlike the real metal; the moments lower that metal by about 40 meV per Y atom) and fcc Ag.", "Our list of phases has no other structure of this formula, so none was compared."], "structure": {"cell": {"a": 5.339, "b": 16.084, "c": 7.574}, "sites": [["La", "2a", 0, 0, 0], ["La", "4i", 0, 0.3311, 0], ["La", "4j", 0, 0.3326, 0.5], ["Y", "2d", 0, 0, 0.5], ["Ag", "4l", 0, 0.5, 0.2661], ["Ag", "8n", 0, 0.1595, 0.2575]], "relaxed_in": "r²SCAN", "before_relaxation": {"source": "a calculated one from the Alexandria database", "space_group": "Cmmm", "cell": {"a": 5.388, "b": 16.199, "c": 7.523}, "sites": [["La", "2a", 0, 0, 0], ["La", "4i", 0, 0.3312, 0], ["La", "4j", 0, 0.3335, 0.5], ["Y", "2d", 0, 0, 0.5], ["Ag", "4l", 0, 0.5, 0.264], ["Ag", "8n", 0, 0.1607, 0.2574]]}}, "values": {"formation_energy_eV_per_atom": -0.265, "energy_above_hull_meV_per_atom": 12, "cohesive_energy_eV_per_atom": 3.68, "band_gap_eV": 0.0, "states_at_fermi_level_per_eV_per_atom": 0.77, "unenhanced_sommerfeld_coefficient_mJ_per_K2_per_mol_of_atoms": 1.81, "density_g_per_cm3": 7.3, "volume_Å3_per_atom": 27.1, "magnetic_order": "none", "dimensions_of_bonding": 3, "is_polar": false, "nearest_neighbours_Å": {"Y–Ag": 3.15, "La–Ag": 3.22}, "neighbours": {"La1": "8 Ag (4 at 3.22 and 4 at 3.35 Å), 2 Y at 3.79 Å and 4 La at 3.81 Å", "La2": "8 Ag (4 at 3.31 and 4 at 3.38 Å) and 6 La (2 at 3.73, 2 at 3.79 and 2 at 3.81 Å)", "La3": "8 Ag (2 at 3.22, 4 at 3.24 and 2 at 3.34 Å), 4 La (2 at 3.77 and 2 at 3.79 Å) and 2 Y at 3.79 Å", "Y": "8 Ag (4 at 3.15 and 4 at 3.20 Å) and 6 La at 3.79 Å", "Ag1": "2 Y at 3.20 Å, 6 La (2 at 3.22, 2 at 3.35 and 2 at 3.38 Å) and 5 Ag (1 at 3.54 and 4 at 3.70 Å)", "Ag2": "1 Y at 3.15 Å, 7 La at 3.22 to 3.38 Å and 3 Ag (1 at 3.67 and 2 at 3.70 Å)"}, "lowest_mixture_of_other_formulas": [{"formula": "LaAg", "space_group": "Pnma", "share_of_atoms": 0.833, "formation_energy_eV_per_atom": -0.268, "structure_is_by_analogy": true}, {"formula": "YAg", "space_group": "Pm-3m", "share_of_atoms": 0.167, "formation_energy_eV_per_atom": -0.323, "structure_is_from": "the Materials Project"}], "energy_above_that_mixture_meV_per_atom": 12}, "notes_on_the_results": {"notes": ["No lower state came from starting with parallel or opposed spins."]}, "run_times": {"relaxation_and_ground_state": ["The learned potential PET-MAD, first guess at the structure, which DFT may not use (12 atoms): 13 s on 4 vCPUs (AMD EPYC).", "r²SCAN single point, 8 runs (12 atoms): from 19 s (120 k-points, light settings) to 51 s (120 k-points, spin-polarised, light settings) on 4 vCPUs (AMD EPYC), summing to 4.6 min.", "r²SCAN single point, 4 runs: from 17 s (12 atoms, 270 k-points) to 30 s (24 atoms, 80 k-points, spin-polarised, light settings) on 16 vCPUs (AMD EPYC), summing to 1.7 min.", "r²SCAN relaxation (12 atoms, 144 k-points, 4 steps): 16 s on 16 vCPUs (AMD EPYC).", "r²SCAN single point with band energies (12 atoms, 144 k-points, bands at 116 k-points): 23 s on 16 vCPUs (AMD EPYC).", "Together these used 57 vCPU-minutes."]}}